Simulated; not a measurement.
{"formula": "BaGdAuSe3", "space_group": "Cmcm", "property": "Bader charges", "method": {"name": "r²SCAN+rVV10, with Bader's analysis of the density", "program": "our DFT code", "known_error": "In our tests on over 100 crystals, our DFT code's and VASP's mean charges of an element differed by 0.01 e in the median, and by about 0.3 e at most, in perchlorates, where our DFT code's match a calculation with all the electrons."}, "notes": ["Sites are numbered by element in the order of the structure's list, and are given only where an element's atoms differ by 0.05 e or more.", "A Bader charge is not an oxidation state: in a salt it's usually smaller, and in an alloy it also counts how the atoms share the space.", "Our own script averages the atoms' charges, and gives any maximum of the density on a bond between two like atoms of a non-metal or metalloid to those atoms.", "The values leave out spin–orbit coupling.", "The remaining notes are on the crystal's structure and ground state.", "The gap in r²SCAN+rVV10 is typically 20 to 30% too narrow, by our tests.", "r²SCAN+rVV10 can choose the wrong magnetic order, or give one to a crystal that really has none."], "structure": {"cell": {"a": 4.235, "b": 14.117, "c": 10.712}, "sites": [["Ba", "4c", 0, 0.2484, 0.25], ["Gd", "4a", 0, 0, 0], ["Au", "4c", 0, 0.5356, 0.25], ["Se", "4c", 0, 0.9208, 0.25], ["Se", "8f", 0, 0.3607, 0.5507]], "relaxed_in": "r²SCAN+rVV10", "starting_structure": "a measured one from the Crystallography Open Database"}, "values": {"mean_charges_e": {"Ba": 1.46, "Gd": 1.85, "Au": -0.23, "Se": -1.03}, "charges_of_unlike_sites_e": {"Se1": -0.96, "Se2": -1.06}, "mean_basin_volumes_Å3": {"Ba": 26.5, "Gd": 17.1, "Au": 23.6, "Se": 31.0}}, "ground_state": {"method": "r²SCAN+rVV10", "program": "our DFT code", "energy_above_hull_meV_per_atom": 3, "magnetic_order": "antiferromagnetic"}, "run_times": {"this_property": ["Our DFT code, r²SCAN+rVV10 single point with Bader charges (24 atoms, 72 k-points, spin-polarised): 2.7 min on 16 vCPUs (AMD EPYC)."]}}